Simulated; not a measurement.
{"formula": "LaMgPdGa2", "space_group": "Imm2", "property": "relaxed structure and formation energy", "method": {"name": "r²SCAN", "program": "dft", "known_error": "On alloys and other crystals with few anions or none in our tests, it missed measured formation enthalpies by 0.05 eV per atom and volumes by 1.5% on average. Its competing phases and elements may have used any of our builds. Put on one zero, their energies agreed within 0.13 meV per atom in nine of ten, but about one magnetic run in fifty ended in another state."}, "notes": ["A learned potential took the relaxation's first steps, and DFT finished it. No distortion of lower symmetry was looked for, except any that an order of spins or orbitals brings, so the crystal may be unstable against one.", "The hull is built from a list of measured and predicted phases of these elements, in the same method. Most of those were relaxed by a learned potential and then loosely by DFT, which in a few left the potential's cell as it was.", "In our tests the cohesive energies of 22 transition metals missed by 0.4 eV per atom on average, and a compound carries its elements' errors in proportion.", "The states at the Fermi level are averaged over about 0.1 eV.", "A label such as Ga1 counts that element's sites, in the structure's order.", "Our list of phases has no other structure of this formula, so none was compared."], "values": {"formation_energy_eV_per_atom": -0.703, "energy_above_hull_meV_per_atom": 75, "cohesive_energy_eV_per_atom": 3.79, "band_gap_eV": 0.0, "states_at_fermi_level_per_eV_per_atom": 0.45, "unenhanced_sommerfeld_coefficient_mJ_per_K2_per_mol_of_atoms": 1.05, "density_g_per_cm3": 6.5, "volume_Å3_per_atom": 20.89, "magnetic_order": "none", "dimensions_of_bonding": 3, "is_polar": true, "nearest_neighbours_Å": {"Pd–Ga": 2.51, "Mg–Pd": 2.6, "La–Ga": 3.26}, "neighbours": {"La": "8 Ga (4 at 3.26, 2 at 3.53 and 2 at 3.54 Å), 4 Pd at 3.34 Å and 4 Mg (2 at 3.48 and 2 at 3.59 Å)", "Mg": "2 Pd at 2.60 Å, 6 Ga (2 at 2.72 and 4 at 3.05 Å) and 4 La (2 at 3.48 and 2 at 3.59 Å) [distorted cuboctahedron]", "Pd": "3 Ga (1 at 2.51 and 2 at 2.63 Å), 2 Mg at 2.60 Å and 4 La at 3.34 Å", "Ga1": "1 Pd at 2.51 Å, 2 Ga at 2.69 Å, 2 Mg at 2.72 Å and 4 La at 3.26 Å", "Ga2": "2 Pd at 2.63 Å, 2 Ga at 2.69 Å, 4 Mg at 3.05 Å and 4 La (2 at 3.53 and 2 at 3.54 Å) [distorted cuboctahedron]"}, "lowest_mixture_of_other_formulas": [{"formula": "LaGa2", "space_group": "P6/mmm", "share_of_atoms": 0.6, "formation_energy_eV_per_atom": -0.819, "structure_is_from": "the Materials Project"}, {"formula": "MgPd", "space_group": "Pm-3m", "share_of_atoms": 0.4, "formation_energy_eV_per_atom": -0.717, "structure_is_from": "the Materials Project"}], "energy_above_that_mixture_meV_per_atom": 75}, "structure": {"cell": {"a": 4.26, "b": 4.376, "c": 11.206}, "sites": [["La", "2a", 0, 0, 0], ["Mg", "2b", 0, 0.5, 0.2542], ["Pd", "2a", 0, 0, 0.6216], ["Ga", "2a", 0, 0, 0.3977], ["Ga", "2b", 0, 0.5, 0.7512]], "relaxed_in": "r²SCAN", "before_relaxation": {"source": "a calculated one from the Alexandria database", "space_group": "Imm2", "cell": {"a": 4.293, "b": 4.365, "c": 11.331}, "sites": [["La", "2a", 0, 0, 0], ["Mg", "2b", 0, 0.5, 0.2551], ["Pd", "2a", 0, 0, 0.6228], ["Ga", "2a", 0, 0, 0.4006], ["Ga", "2b", 0, 0.5, 0.7541]]}}, "notes_on_the_results": {"notes": ["The formation energy is relative to double hcp La, hcp Mg, fcc Pd (ferromagnetic in r²SCAN, unlike the real metal; the moments lower that metal by about 10 meV per Pd atom) and α-Ga.", "No lower state came from starting with parallel or opposed spins."]}, "run_times": {"relaxation_and_ground_state": ["The learned potential PET-MAD, first guess at the structure, which DFT may not use (5 atoms): 14 s on 4 vCPUs (AMD EPYC).", "r²SCAN single point, 9 runs: from 6 s (5 atoms, 320 k-points, light settings) to 16 s (10 atoms, 160 k-points, spin-polarised, light settings) on 4 vCPUs (AMD EPYC), summing to 94 s.", "r²SCAN single point, 3 runs (10 atoms, spin-polarised, light settings): from 15 s to 17 s (both of those: 256 k-points) on 16 vCPUs (AMD EPYC), summing to 48 s.", "r²SCAN relaxation (5 atoms, 432 k-points, 6 steps): 26 s on 4 vCPUs (AMD EPYC).", "r²SCAN single point with band energies (5 atoms, 480 k-points, bands at 327 k-points): 13 s on 4 vCPUs (AMD EPYC).", "Together these used 23 vCPU-minutes."]}}